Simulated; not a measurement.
{"formula": "MgHfCo4", "space_group": "F-43m", "property": "magnetocrystalline anisotropy and orbital moments", "method": {"name": "r²SCAN with spin–orbit coupling, by second variation with a local stand-in for r²SCAN's exchange–correlation kernel in the spins' response", "program": "dft", "known_error": "We haven't tested its orbital moments against measurements."}, "notes": ["Orbital moments are means over a site's atoms, within atomic spheres, in second variation, and positive where parallel to the atom's spin.", "The finest k-mesh has 512 points, with 56 empty bands and a smearing of 0.1 eV.", "The remaining notes are on the crystal's structure and ground state.", "r²SCAN puts the magnetic metals Cr, Fe and Co too low in energy beside many of their compounds, so one that has been made can seem unstable, most of all where that element is among its competing phases.", "r²SCAN can give a metal moments that are too large, or that the real one lacks, and can choose the wrong order."], "values": {"anisotropy_constant_MJ_per_m3": null, "spin_magnetisation_T": 0.78, "orbital_moments_μB": {"spins along a": {"Hf": -0.025, "Co": 0.086}}}, "structure": {"cell": {"a": 6.836}, "sites": [["Mg", "4a", 0, 0, 0], ["Hf", "4c", 0.25, 0.25, 0.25], ["Co", "16e", 0.6245, 0.6245, 0.6245]], "relaxed_in": "r²SCAN", "starting_structure": "a calculated one from the Open Quantum Materials Database"}, "ground_state": {"method": "r²SCAN", "program": "dft", "energy_above_hull_meV_per_atom": 10, "magnetic_order": "ferromagnetic"}, "notes_on_the_results": {"notes": ["Spin–orbit coupling is added to the collinear state by second variation. In r²SCAN the spin moments within atomic spheres are Mg −0.07, Hf −0.35, Co 1.62 μB.", "The crystal and its order are cubic, so to second order in the coupling no direction is favoured. The fourth-order constant that is left isn't calculated. In a metal it is usually some hundredths of a MJ/m³, but can be much more where an atom has a large orbital moment."]}, "run_times": {"this_property": ["r²SCAN single point with force-theorem magnetic anisotropy (6 atoms, 8×8×8 k-mesh, spin-polarised): 54 s on 4 vCPUs (AMD EPYC)."]}}